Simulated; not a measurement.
{"formula": "Ga2O3", "space_group": "C2/m", "property": "point defect", "of": {"defect": "As on Ga's site", "site": ["Ga", "4i", 0.3413, 0, 0.1855]}, "method": {"name": "r²SCAN supercell at one k-point, searched from several starting structures in PBEsol, corrected for its size, and set against HSE06's band edges, with the energies of the states that are stable or nearly so from a larger supercell of 160 atoms", "program": "VASP 6.6.1, with our DFT code for the band edges and the permittivity, and pydefect 0.10.1 for the correction", "known_error": "This sort of defect wasn't checked systematically, but donors' levels deeper than 0.1 eV were 0.4 eV from measured ones on average, and anion vacancies' 0.6 eV; formation energies were 0.5 eV off for Schottky and Frenkel pairs, nearly all in halides, and a like calculation of neutral oxygen vacancies was 0.8 eV off; those tests had no larger supercell."}, "notes": ["Only the nearest neighbours are listed, so longer bonds may be left out. An element's sites are numbered in the order in which the structure lists them. HSE06 often makes so wide a gap too narrow, by a few tenths of an eV or, in the widest, by over 2 eV, so levels may lie further from one edge or both than is given, and one just inside the true gap may be missed. The edges' error also passes into the formation energies of charged states, and of those with a shallow or localised carrier.", "The remaining notes are on the crystal's structure and ground state.", "The gap in r²SCAN is typically 20 to 30% too narrow, by our tests."], "caution": "Some of these results are doubtful; see the notes after them.", "values": {"host_band_gap_eV": 4.18, "stable_charges": [2, 0], "further_charges_may_be_stable": true, "transition_levels": [{"charges": "+2/0", "above_valence_band_eV": 2.86, "below_conduction_band_eV": 1.32}], "formation_energy_with_fermi_level_at_valence_band_top_eV": {"+2": -3.97, "+1": -0.94, "0": 1.76}, "formation_energy_with_fermi_level_in_mid_gap_eV": 0.21, "growth_for_these_energies": {"favours_the_defect": "most", "chemical_potentials_from_elements_at_0_K_eV": {"As": -0.89, "Ga": -2.94}, "in_equilibrium_with": ["solid As₂O₃ from the Materials Project"]}, "capture_of_a_carrier": {"charge_before": 0, "captures": "hole", "zero_phonon_line_eV": 2.7, "relaxation_energy_eV": 1.08, "mean_phonon_energy_meV": 67, "huang_rhys_factor": 16.1, "classical_barrier_to_nonradiative_capture_eV": 0.61, "emission_peak_if_radiative_eV": 1.63, "emission_width_at_300_K_eV": 0.68}}, "structure": {"cell": {"a": 12.255, "b": 3.039, "c": 5.808, "beta": 103.81}, "sites": [["Ga", "4i", 0.0905, 0, 0.2948], ["Ga", "4i", 0.3413, 0, 0.1855], ["O", "4i", 0.1642, 0, 0.6092], ["O", "4i", 0.1733, 0, 0.0635], ["O", "4i", 0.4963, 0, 0.7562]], "relaxed_in": "r²SCAN", "starting_structure": "a measured one from the Crystallography Open Database"}, "ground_state": {"method": "r²SCAN", "program": "our DFT code", "energy_above_hull_meV_per_atom": 0, "magnetic_order": "none"}, "notes_on_the_results": {"notes": ["Charges from +2 to 0 were calculated, in a supercell of 80 atoms whose images lie 9.5 Å apart. There, at one mean-value k-point, away from Γ, VASP relaxed 30 defect structures with PBEsol, and then, with r²SCAN, the best at each charge that the defect held. A relaxation stops, often at its first step in the second functional, once it is predicted to gain under 4 meV more in the first or 8 meV in the second, and that gain is counted. One that runs out of steps may have up to 50 meV left. The size correction (after Kumagai and Oba) uses a static permittivity of 10.0 to 12.4 by axis. Each of two sites of Ga had its own search through the charges. The numbers here are for the site Ga2, on which the defect costs least in r²SCAN, to within 0.05 eV, at a charge of 0.", "Aligned by the mean electrostatic potential, HSE06's valence-band top lies 0.85 eV below r²SCAN's, and its conduction-band bottom 0.33 eV above r²SCAN's, whose gap is 3.00 eV with the supercell's settings. Unless it is said below, a deep level stays put while those edges move, so its depth changes by that edge's shift.", "With r²SCAN, VASP also relaxed the states that are stable or nearly so in a larger supercell, of 160 atoms whose images lie 12.2 Å apart, and corrected them likewise. That changed their energies by −0.02 eV at +2, −0.02 eV at +1 and −0.04 eV at 0. The results include those changes, while the structures, the relaxation that follows a capture and any other state's energy are the first cell's. Counting from the valence-band top, the first cell alone gave (+2/0) at 2.87 eV.", "The level (+2/0) takes more than one electron at once (negative U), and there the charge +1 lies 0.16 eV higher.", "At a charge of +2, it has 6 O at 1.82 to 1.93 Å, where Ga had 6 O at 1.94 to 2.08 Å. At a charge of 0, it has 6 O at 1.98 to 2.28 Å, where Ga had 6 O at 1.94 to 2.08 Å.", "At a charge of 0 the defect can capture a hole from the valence-band top, which frees 2.70 eV. The atoms then move, by 1.5 amu^½ Å in mass-weighted distance, and give 1.08 eV to phonons, so the emission peaks at 1.63 eV. Of that relaxation, 0.33 eV is the correction for the cell's size, mostly for the ions' polarisation beyond it. The motion and its forces are only those within the cell. By the forces that set off that motion, the phonons' mean energy is 67 meV, and so the Huang–Rhys factor is 16. That makes the band 0.63 eV wide at half its height in the cold, and 0.68 eV at 300 K. The two states' parabolas cross 0.61 eV up, which is the classical barrier to capture without light. Any error in HSE06's gap passes into these energies. This capture is at the level (+1/0), 2.70 eV above the valence-band top and 1.48 eV below the conduction-band bottom. That isn't among the levels above, since the state at a charge of +1 misses being stable by 0.16 eV where it comes nearest. In that state, with one unpaired electron, it has 6 O at 1.89 to 2.13 Å, where Ga had 6 O at 1.94 to 2.08 Å. Stiff modes rule the phonons' mean energy, so the Huang–Rhys factor is a lower bound. The hole is taken from its band's edge, though by this method it first traps itself in this crystal, by 0.67 eV, which would lower the zero-phonon line by as much. In our tests in GaN, this method's emission peaks were 0.15 to 0.9 eV too low.", "No run was made at a negative charge, since the search stops where PBEsol shows no level of the defect's own for more electrons, so such a state isn't ruled out.", "The levels on the other site are only for information, and are from r²SCAN's energies in the first supercell, counted from HSE06's valence-band top. On Ga1 it costs 0.38 eV less in mid-gap, and has (+2/0) at 3.14 eV.", "O₂ is taken as no richer than at 1000 K and 1 bar, and all else is at 0 K. With the Fermi level less than 1.98 eV above the valence-band top its energy is below zero, so it would form until it had pushed the Fermi level back.", "The functionals r²SCAN, HSE06 and DD-RSH-CAM agree that this defect can turn positive (a donor level), and that it is stable at a charge of +2 and 0. A level counts here however deep it is, and needn't dope the crystal. Further charges may be stable in each. The one level that can be compared is (+2/0): r²SCAN, HSE06 and DD-RSH-CAM put it 68%, 69% and 71% of the way up their gaps, and differ by 3% of the gap. These results aren't independent: each hybrid starts from r²SCAN's structures and spins and tries no other charge, and r²SCAN takes HSE06's band edges.", "Across a series of dopants on Ga's site in this crystal, r²SCAN and HSE06 agree on the trend of the levels that both give as values. Among 8 dopants, 25 pairs of those levels have the same charges and lie at least 5% of the gap apart in some functional, and both put 25 of these pairs in the same order. That leaves out any level that one of them doesn't settle, on which they may agree less. On whether a dopant can turn positive, negative, both or neither anywhere in the gap, they agree for 9 of the 10 whose stable charges both give. DD-RSH-CAM has too few of those levels to be compared."]}, "run_times": {"this_property": ["Our DFT code, r²SCAN single point (10 atoms, 96 k-points): 14 s on 4 vCPUs (Intel Xeon).", "Our DFT code, HSE06 single point with band energies (10 atoms, 72 k-points, bands at 5 k-points): 32 s on 16 vCPUs (Intel Xeon).", "Our DFT code, r²SCAN single point with band energies (10 atoms, 200 k-points, bands at 4 k-points): 5 s on 4 vCPUs (Intel Xeon).", "Our DFT code, r²SCAN DFPT Γ-point phonons, permittivity and Born charges with their ground state (10 atoms, 96 k-points, further k-points of its own for the field's response): 20 s on 16 vCPUs (Intel Xeon).", "pydefect, finite-size charge corrections, 20 runs: 2 to 5 s each on 4 vCPUs (AMD EPYC), summing to 60 s.", "Its runs, timed or not, include those on the perfect crystal, and any on an element, but not those behind its hull of competing phases."]}}